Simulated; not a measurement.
{"formula": "Mg2CdZn2Te5", "space_group": "I-4m2", "property": "surface energy and band edges", "of": {"face": "(0 0 1)", "terminations": ["half a plane of Zn, with Te at 1.47 Å and Mg at 3.13 Å beneath it as cut", "half a plane of Zn, with Te at 1.45 Å and Cd at 3.17 Å beneath it as cut"]}, "method": {"name": "r²SCAN+rVV10 on a slab, with HSE06 for the band edges that are marked so", "program": "dft", "known_error": "In our tests on ten faces, ionisation energies were on average 0.4 eV off in HSE06 and 0.8 in r²SCAN, and up to 1.1 and 1.7 too low (MgO), and seven faces' affinities 0.3 and 0.4 eV off on average, and up to 0.9 and 1.2; the surface energy is untested."}, "notes": ["The cut leaves half of one plane on each side, and a face that ends in a whole plane can have very different values.", "The cut breaks 10.1 Zn–Te (2.66 Å) bonds per nm², for the two new faces together.", "The slab's two sides differ, so its energy and stress are their means, and any pair of numbers is in the order of the terminations.", "The slab is bare and stoichiometric. A learned potential (PET-OMat) chose its cut and starting positions, from which r²SCAN+rVV10 relaxed it, with its middle held. A reconstruction may have been missed.", "The remaining notes are on the crystal's structure and ground state.", "The gap in r²SCAN+rVV10 is typically 20 to 30% too narrow, by our tests.", "With spin–orbit coupling a gap in r²SCAN+rVV10 is usually too narrow, so it needn't be nearer the real one than the gap without."], "caution": "Some of these results are doubtful; see the notes after them.", "values": {"mean_surface_energy_J_per_m2": 0.47, "ionisation_energy_eV": [5.55, 5.48], "electron_affinity_eV": [3.65, 3.58], "ionisation_energy_hse06_eV": [5.78, 5.7], "electron_affinity_hse06_eV": [3.45, 3.37], "mean_tensile_surface_stress_averaged_over_directions_N_per_m": -0.2, "outer_atoms_move_out_from_slab_middle_A": [{"Zn": -1.42}, {"Zn": -1.38}]}, "structure": {"cell": {"a": 4.446, "c": 31.845}, "sites": [["Mg", "4e", 0, 0, 0.1979], ["Cd", "2a", 0, 0, 0], ["Zn", "4e", 0, 0, 0.4005], ["Te", "2c", 0, 0.5, 0.25], ["Te", "4f", 0, 0.5, 0.0538], ["Te", "4f", 0, 0.5, 0.6456]], "relaxed_in": "r²SCAN+rVV10", "starting_structure": "a calculated one, made by putting other elements into a structure from the Materials Project or the Crystallography Open Database and relaxing it with the learned potential PET-OMat", "slab": {"atoms": 40, "thickness_A": 31.8, "surface_cell": {"a": 6.29, "b": 6.29, "gamma": 90.0}}}, "ground_state": {"method": "r²SCAN+rVV10", "program": "dft", "energy_above_hull_meV_per_atom": 15, "magnetic_order": "none"}, "notes_on_the_results": {"notes": ["Relaxing moves Zn atoms by up to 1.4 Å, so the values are of a face that has rearranged, and may no longer end as it was cut.", "The values leave out spin–orbit coupling, which takes the crystal's gap from 1.91 to 1.65 eV, and can move both band edges.", "Another cut of this face gives 0.53 J/m²."]}, "run_times": {"this_property": ["The learned potential PET-OMat, first guess at the structure, which DFT may not use (10 atoms): 10 s on 4 vCPUs (AMD EPYC).", "The learned potential PET-OMat, screening and relaxations of candidate slabs, 4 runs (at most 128 atoms): from 31 s (1 face) to 4.1 min (14 faces) on 16 vCPUs (Intel Xeon), summing to 6.3 min.", "r²SCAN+rVV10 relaxation in a fixed cell, 8 runs (cell with vacuum): from 17 s (20 atoms, 9 k-points, 5 steps) to 2.6 min (80 atoms, 4 k-points, 5 steps) on 16 vCPUs (AMD EPYC), summing to 8.1 min.", "r²SCAN+rVV10 single point, 15 runs: from 18 s (20 atoms, 16 k-points, cell with vacuum) to 3.9 min (50 atoms, 52 k-points, cell with vacuum) on 16 vCPUs (AMD EPYC), summing to 18 min.", "r²SCAN+rVV10 single point, 7 runs: from 20 s (10 atoms, 44 k-points) to 48 s (20 atoms, 16 k-points, cell with vacuum) on 4 vCPUs (AMD EPYC), summing to 3.4 min.", "r²SCAN+rVV10 single point with band energies, 4 runs (cell with vacuum): from 44 s (40 atoms, 16 k-points, bands at 13 k-points) to 4.7 min (80 atoms, 5 k-points, bands at 15 k-points) on 16 vCPUs (AMD EPYC), summing to 9.8 min.", "r²SCAN+rVV10 single point with band energies (10 atoms, 25 k-points, bands at 1 k-point): 10 s on 4 vCPUs (AMD EPYC).", "HSE06 single point with band energies (10 atoms, 25 k-points, bands at 1 k-point): 26 s on 16 vCPUs (AMD EPYC).", "HSE06 single point (50 atoms, 2 k-points, cell with vacuum): 37 min on 32 vCPUs (AMD EPYC).", "HSE06 single point, 3 runs (cell with vacuum): from 4.4 min (20 atoms, 4 k-points) to 47 min (50 atoms, 3 k-points) on 16 vCPUs (AMD EPYC), summing to 56 min.", "Together these used 46 vCPU-hours.", "These runs were for 6 cuts of its faces together."]}}